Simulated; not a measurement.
{"formula": "Zr2Cu2P3", "space_group": "C2/m", "property": "plasma frequency and Fermi velocity", "method": {"name": "r²SCAN", "program": "The DFT code and BoltzTraP2 26.3.1", "known_error": "In our tests on 28 metals, its plasma frequencies missed the measured ones by 13% in the median and were mostly too high, most of all in the magnets Fe and FeSn, at 1.7 and 2.6 times the measured."}, "notes": ["BoltzTraP2 interpolated the bands from 5503 irreducible k-points. The sums over the Fermi surface are at 300 K, without spin–orbit coupling. The plasma frequency is Drude's, unscreened. All electrons are taken to have one mean free path λ, which isn't calculated. Correlations that make electrons heavier are left out."], "structure": {"cell": {"a": 13.503, "b": 3.671, "c": 10.567, "beta": 121.83}, "sites": [["Zr", "4i", 0.0961, 0, 0.4529], ["Zr", "4i", 0.2383, 0, 0.8427], ["Cu", "4i", 0.0917, 0, 0.1702], ["Cu", "4i", 0.4533, 0, 0.1818], ["P", "4i", 0.1149, 0, 0.9724], ["P", "4i", 0.3313, 0, 0.6735], ["P", "4i", 0.4029, 0, 0.3569]], "relaxed_in": "r²SCAN", "starting_structure": "a calculated one from the Alexandria database"}, "values": {"plasma_frequency_eV": 2.39, "rms_fermi_velocity_1e5_m_per_s": 3.3, "resistivity_times_mean_free_path_1e-16_ohm_m2": 31.4, "lowest_plasma_frequency_eV": 2.18, "highest_plasma_frequency_eV": 2.5, "resistivity_times_mean_free_path_along_best_axis_1e-16_ohm_m2": 26.4, "resistivity_times_mean_free_path_along_worst_axis_1e-16_ohm_m2": 36.9}, "ground_state": {"method": "r²SCAN", "program": "dft", "energy_above_hull_meV_per_atom": 79, "magnetic_order": "none"}, "notes_on_the_results": {"notes": ["The plasma frequency is 2.50 eV at 5° from [10−1], 2.47 at 11° from [101] and 2.18 along b, with a root mean square of 2.39. On their own k-mesh, these sums have 0.32 states per eV and atom at the Fermi level.", "The resistivity times λ is 26.4 × 10⁻¹⁶ Ω m² along [10−1], 32.7 at 16° from [101] and 36.9 along b, with a harmonic mean of 31.4."]}, "run_times": {"this_property": ["r²SCAN single point with band energies, 14 runs (14 atoms, 225 k-points): from 13 s (bands at 111 k-points) to 62 s (bands at 1,101 k-points) on 16 vCPUs, summing to 7.9 min.", "BoltzTraP2, band interpolation and Boltzmann transport, 4 runs (14 atoms, 5 bands): from 3 s (111 irreducible k-points) to 19 s (1,909 irreducible k-points) on 4 vCPUs (AMD EPYC), summing to 30 s.", "BoltzTraP2, band interpolation and Boltzmann transport (14 atoms, 5 bands, 5,503 irreducible k-points): 86 s on 32 vCPUs (AMD EPYC).", "Together these used 2.9 vCPU-hours."]}}